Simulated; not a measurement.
{"formula": "CdS", "space_group": "F-43m", "property": "relaxed structure and ground state", "method": {"name": "optB88-vdW", "program": "VASP 6.6.1", "in_general": "The crystal is relaxed with density functional theory in VASP, a plane-wave PAW code, using optB88-vdW, a nonlocal van der Waals functional, with spin. DFT starts from a learned potential's guess (PET-MAD or PET-OMat) where that lies near the starting structure, and from the starting structure too where the guess goes far. A few collinear magnetic orders are tried wherever a moment survives, and the relaxation keeps the starting symmetry unless such an order lowers it. All this is at 0 K, for perfectly ordered crystals, without zero-point energy, spin–orbit coupling or a Hubbard U. VASP gives the energies, forces and stresses, and our own optimiser moves the atoms and the cell, with the stress corrected for the finite cutoff."}, "structure": {"cell": {"a": 5.904}, "sites": [["Cd", "4a", 0, 0, 0], ["S", "4c", 0.25, 0.25, 0.25]], "relaxed_in": "optB88-vdW", "starting_structure": "a measured one from the Crystallography Open Database", "before_relaxation": {"space_group": "F-43m", "cell": {"a": 5.81}, "sites": [["Cd", "4a", 0, 0, 0], ["S", "4c", 0.25, 0.25, 0.25]]}}, "values": {"volume_Å3_per_atom": 25.72, "density_g_per_cm3": 4.66, "formation_energy_eV_per_atom": -0.684, "band_gap_eV": 0.94, "least_direct_gap_eV": 0.94, "magnetic_order": "none"}, "measured": ["Measured at an unlisted temperature: a = 5.810 Å (Angewandte Chemie (German Edition) 46, 538, 1933; COD 1011251). Cells that old were often given in kX units, and so may be 0.2% too short. The relaxed volume is 4.9% larger."], "notes_on_the_results": {"notes": ["Relaxed CdS: space group F-43m, 2 atoms in the primitive cell, 25.72 Å³ per atom, 4.66 g/cm³", "Neighbours: Cd has 4 S at 2.56 Å [CdS₄ tetrahedron]. S has 4 Cd at 2.56 Å.", "Formation energy: −0.684 eV per atom, from hcp Cd (space group P6_3/mmc) and orthorhombic S₈ (space group Fddd).", "Magnetism: no moments survive from a start with parallel spins.", "Band gap (optB88-vdW): 0.94 eV, direct, at Γ."]}, "run_times": {"this_calculation": ["VASP, optB88-vdW single point, 3 runs (2 atoms): from 10 s (5×5×5 k-mesh, spin-polarised, light settings) to 18 s (7×7×7 k-mesh) on 16 vCPUs (Intel Xeon), summing to 43 s.", "The learned potential PET-OMat, finite-difference Hessian to precondition DFT's relaxation (2 atoms): 9 s on 4 vCPUs (AMD EPYC).", "VASP, optB88-vdW relaxation (2 atoms, 6×6×6 k-mesh, 3 steps): 29 s on 16 vCPUs (Intel Xeon).", "VASP, optB88-vdW single point with band energies (2 atoms, 7×7×7 k-mesh, bands at 98 k-points): 26 s on 16 vCPUs (Intel Xeon).", "Together these used 27 vCPU-minutes."]}}